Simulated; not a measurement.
{"formula": "Ba2ZrTiO6", "space_group": "Fm-3m", "property": "point defect", "of": {"defect": "Ti vacancy"}, "method": {"name": "r²SCAN supercell at one k-point, searched from several starting structures in PBEsol, corrected for its size, and set against HSE06's band edges", "program": "VASP 6.6.1, with our DFT code for the band edges and the permittivity, and pydefect 0.10.1 for the correction", "known_error": "This sort of defect wasn't checked systematically, but donors' levels deeper than 0.1 eV were 0.4 eV from measured ones on average, and anion vacancies' 0.6 eV; formation energies were 0.5 eV off for Schottky and Frenkel pairs, nearly all in halides, and a like calculation of neutral oxygen vacancies was 0.8 eV off."}, "notes": ["At a charge of −2 or above, the vacancy's holes can bond the anions around it in many ways. So further starting structures brought those anions together, or moved one towards the empty site. The most promising new structures, if any, were also relaxed in r²SCAN, and count where it finds them clearly lower. A still lower one isn't ruled out.", "Only the nearest neighbours are listed, so longer bonds may be left out. In such a compound of Ti, HSE06's gap may be too wide as well as too narrow, and the levels' depths err with it. The edges' error also passes into the formation energies of charged states, and of those with a shallow or localised carrier.", "The remaining notes are on the crystal's structure and ground state.", "The gap in r²SCAN is typically 20 to 30% too narrow, by our tests."], "caution": "Some of these results are doubtful; see the notes after them.", "values": {"host_band_gap_eV": 3.87, "stable_charges": [1, 0, -4], "further_charges_may_be_stable": true, "transition_levels": [{"charges": "+1/0", "above_valence_band_eV": 1.15, "below_conduction_band_eV": 2.72}, {"charges": "0/-4", "above_valence_band_eV": 1.24, "below_conduction_band_eV": 2.62}], "formation_energy_with_fermi_level_at_valence_band_top_eV": {"+1": 5.46, "0": 6.61, "-1": 8.25, "-4": 11.58}, "formation_energy_with_fermi_level_in_mid_gap_eV": 3.85, "growth_for_these_energies": {"favours_the_defect": "most", "chemical_potentials_from_elements_at_0_K_eV": {"Ti": -8.88}, "in_equilibrium_with": ["O₂ gas at 1000 K and 1 bar", "solid BaTiO₃ from the Materials Project", "solid Ba₂TiO₄ from the Materials Project"]}, "opposite_growth": {"chemical_potentials_from_elements_at_0_K_eV": {"Ti": -0.27}, "in_equilibrium_with": ["solid BaTiO₃ from the Materials Project", "solid Ba₂TiO₄ from the Materials Project", "solid Ti₂O from the Materials Project"], "adds_to_formation_energy_eV": 8.62}, "unpaired_electrons": {"+1": 1, "0": 0, "-4": 0}}, "structure": {"cell": {"a": 8.191}, "sites": [["Ba", "8c", 0.25, 0.25, 0.25], ["Zr", "4a", 0, 0, 0], ["Ti", "4b", 0.5, 0.5, 0.5], ["O", "24e", 0.2573, 0, 0]], "relaxed_in": "r²SCAN", "starting_structure": "a calculated one from the Open Quantum Materials Database"}, "ground_state": {"method": "r²SCAN", "program": "our DFT code", "energy_above_hull_meV_per_atom": 1, "magnetic_order": "none"}, "notes_on_the_results": {"notes": ["Charges from +2 to −4 were calculated, in a supercell of 60 atoms whose images lie 10.0 Å apart. There, at one mean-value k-point, away from Γ, VASP relaxed 42 defect structures with PBEsol, and then, with r²SCAN, the best at each charge that the defect held. A relaxation stops, often at its first step in the second functional, once it is predicted to gain under 4 meV more in the first or 8 meV in the second, and that gain is counted. One that runs out of steps may have up to 50 meV left. The size correction (after Kumagai and Oba) uses a static permittivity of 130.", "Aligned by the mean electrostatic potential, HSE06's valence-band top lies 0.72 eV below r²SCAN's, and its conduction-band bottom 0.39 eV above r²SCAN's, whose gap is 2.76 eV with the supercell's settings. Unless it is said below, a deep level stays put while those edges move, so its depth changes by that edge's shift.", "The level (0/−4) takes more than one electron at once (negative U), and there the charge −1 lies 0.40 eV higher, −2 lies 1.00 eV higher and −3 lies 0.48 eV higher with its hole self-trapped (and its self-interaction taken out). It isn't clear whether one of its orbitals shifts with a band edge from r²SCAN to HSE06, which leaves its level (+2/+1) unsettled.", "At a charge of −4, its 6 nearest O (at first 1.99 Å away) move about 0.2 Å outwards. At a charge of 0, one O atom nearby moves 1.7 Å, into the empty site, and then has 2 O at 1.47 Å. At a charge of +1, with one unpaired electron and 79% of the atoms' spin on three O, one O atom nearby moves 1.6 Å towards the site, and then has 2 O at 1.37 Å. At a charge of +2, one O atom nearby moves 2.4 Å, into the empty site, and then has 2 O at 1.37 Å.", "At a charge of 0 the defect can capture an electron from the conduction-band bottom, which frees 2.22 eV. Its luminescence isn't settled, since with the atoms held the charge of −1 didn't stay on the defect, so these numbers are only for information. The atoms then move, by 7.7 amu^½ Å in mass-weighted distance, and give 2.53 eV to phonons, which is more than that, so it gives off no light. Of that relaxation, 0.14 eV is the correction for the cell's size, mostly for the ions' polarisation beyond it. The motion and its forces are only those within the cell. By the forces that set off that motion, the phonons' mean energy is 11 meV, and so the Huang–Rhys factor is 228. The two states' parabolas cross 0.01 eV up, which is the classical barrier to capture without light. Any error in HSE06's gap passes into these energies. This capture is at the level (0/−1), 1.64 eV above the valence-band top and 2.22 eV below the conduction-band bottom. That isn't among the levels above, since the state at a charge of −1 misses being stable by 0.40 eV where it comes nearest. In that state, with one unpaired electron and 87% of the atoms' spin on two O, one O atom nearby moves 1.0 Å, and then has 1 O at 1.35 Å, while one other O atom moves 0.5 Å.", "The energy at a charge of +2 turns on whether one of its orbitals shifts with a band edge from r²SCAN to HSE06, so neither that nor its levels are settled. With the Fermi level at the valence-band top, Zr on Ti's site and a distant vacancy of Zr together cost 2.5 eV less, so there this vacancy may turn into such a pair. Whether a charge more positive than +1 is stable isn't known, since that turns on an energy that this method can't give.", "These numbers aren't settled, and are only for information. With the Fermi level at the valence-band top, the formation energy came out at 4.96 eV at a charge of +2. Counted from the valence-band top, the runs put the level (+2/+1) at 0.51 eV.", "With the Fermi level at the valence-band top, the formation energy is 10.10 eV at a charge of −2 and 10.82 eV at −3. By these runs those charges are never stable.", "O₂ is taken as no richer than at 1000 K and 1 bar, and all else is at 0 K. With the Fermi level less than 0.97 eV below the conduction-band bottom its energy is below zero, so it would form until it had pushed the Fermi level back."]}, "run_times": {"this_property": ["Our DFT code, r²SCAN single point (10 atoms, 4×4×4 k-mesh): 6 s on 4 vCPUs (AMD EPYC).", "Our DFT code, HSE06 single point (10 atoms, 4×4×4 k-mesh): 10 s on 16 vCPUs (AMD EPYC).", "Our DFT code, r²SCAN single point with band energies (10 atoms, 5×5×5 k-mesh, bands at 4 k-points): 5 s on 4 vCPUs (AMD EPYC).", "Our DFT code, r²SCAN DFPT Γ-point phonons, permittivity and Born charges with their ground state (10 atoms, 5×5×5 k-mesh, further k-points of its own for the field's response): 14 s on 16 vCPUs (AMD EPYC).", "pydefect, finite-size charge corrections, 50 runs: 1 to 4 s each on 4 vCPUs, summing to 1.7 min.", "Its runs, timed or not, include those on the perfect crystal, and any on an element, but not those behind its hull of competing phases."]}}